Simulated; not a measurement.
{"formula": "Co2MnGe", "space_group": "Fm-3m", "property": "orbital make-up of the electronic states", "method": {"name": "r²SCAN, with Löwdin's projections of the states", "program": "our DFT code", "known_error": "In our tests on 61 crystals, our DFT code and VASP agreed within 0.05 eV on a centre and 1 point on a share nine times in ten, but another choice of orbitals often changes a share by 10 to 60% of itself, and typically moves a centre by 0.1 eV, or by 0.3 for an early metal's d and 0.7 for a metal's p."}, "notes": ["Our DFT code projects the states on free atoms' orbitals, made orthogonal by Löwdin's method, and our own script averages over energy, so counts and shares are approximate.", "A shell's centre is the mean energy of the middle 80% of its filled states, over all its element's atoms, and its marks are the means around their 10% and 90% points. Its count includes its share of the bonds, so a formally empty shell has one too.", "Energies are from the Fermi level, and states are counted down to −12 eV, or −17 for Ge 4s and Ge 4p. A shell may have gaps between its marks, so its centre is a mean and needn't be a level. Weight in a distant band can pull a mark far out, and the centre too.", "Densities of states are of both spins, and are converged to about 5%, except beside narrow peaks and in dips. Those at the Fermi level are averaged over about 0.1 eV, so beside a steep edge they take in its tail.", "The rest of the states lies in shells that aren't named, such as most elements' outer s, or in no orbital, as between the atoms. Most metals' empty p shells aren't projected on, so their neighbours' counts and shares take in part of that weight.", "The remaining notes are on the crystal's structure and ground state.", "r²SCAN can give a metal moments that are too large, or that the real one lacks, and can choose the wrong order."], "structure": {"cell": {"a": 5.685}, "sites": [["Co", "8c", 0.25, 0.25, 0.25], ["Mn", "4a", 0, 0, 0], ["Ge", "4b", 0.5, 0.5, 0.5]], "relaxed_in": "r²SCAN", "starting_structure": "a calculated one from the Materials Project"}, "values": {"filled_shells": {"Co 3d": {"electrons_per_atom": 8.0, "centre_eV": -1.98, "lower_mark_eV": -4.1, "upper_mark_eV": -0.8}, "Mn 3d": {"electrons_per_atom": 5.8, "centre_eV": -2.41, "lower_mark_eV": -4.7, "upper_mark_eV": -0.9}, "Ge 4s": {"electrons_per_atom": 1.4, "centre_eV": -10.07, "lower_mark_eV": -11.4, "upper_mark_eV": -5.5}, "Ge 4p": {"electrons_per_atom": 3.3, "centre_eV": -4.65, "lower_mark_eV": -6.6, "upper_mark_eV": -1.8}}, "states_at_the_fermi_level_per_eV_per_atom": 0.31, "mean_states_per_eV_per_atom_in_ranges_from_the_fermi_level": {"−1.5 to 0 eV": 1.47, "−0.3 to 0 eV": 0.41, "0 to 0.3 eV": 0.25, "0 to 1.5 eV": 0.22}, "shares_at_the_fermi_level_percent": {"Co 3d": 50, "Mn 3d": 28, "Ge 4p": 13, "Ge 4s": 2, "the rest": 8}, "states_at_the_fermi_level_per_eV_per_atom_of_its_element": {"Co 3d": 0.31, "Mn 3d": 0.34, "Ge 4s": 0.022, "Ge 4p": 0.16}}, "ground_state": {"method": "r²SCAN", "program": "our DFT code", "energy_above_hull_meV_per_atom": 0, "magnetic_order": "ferromagnetic"}, "notes_on_the_results": {"notes": ["Within 1.5 eV of the Fermi level the density of states, per eV and atom and averaged over about 0.1 eV, is highest (3.25) at −1.45 eV. It stays above half of that from −1.83 to −1.02 eV. Within 1.5 eV of the Fermi level it is lowest (0.16) at +1.25 eV."]}, "run_times": {"this_property": ["Our DFT code, r²SCAN single point with density of states (4 atoms, 11×11×11 k-mesh, 20×20×20 k-mesh for the density of states, spin-polarised): 34 s on 4 vCPUs (Intel Xeon)."]}}